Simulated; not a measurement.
{"formula": "MnP3O9", "space_group": "Pccn", "property": "Bader charges", "method": {"name": "r²SCAN+U (U = 1.7 eV on Mn), with Bader's analysis of the density", "program": "our DFT code", "known_error": "In our tests on over 100 crystals, our DFT code's and VASP's mean charges of an element differed by 0.01 e in the median, and by about 0.3 e at most, in perchlorates, where our DFT code's match a calculation with all the electrons."}, "notes": ["Sites are numbered by element in the order of the structure's list, and are given only where an element's atoms differ by 0.05 e or more.", "A Bader charge is not an oxidation state: in a salt it's usually smaller, and in an alloy it also counts how the atoms share the space.", "Our own script averages the atoms' charges, and gives any maximum of the density on a bond between two like atoms of a non-metal or metalloid to those atoms.", "The remaining notes are on the crystal's structure and ground state.", "In our tests on oxides, the gap in r²SCAN with a U missed measured ones by 0.5 eV on average, and was about as often too wide as too narrow.", "r²SCAN+U can choose the wrong magnetic order, or give one to a crystal that really has none."], "structure": {"cell": {"a": 6.407, "b": 10.729, "c": 9.71}, "sites": [["Mn", "4a", 0, 0, 0], ["P", "4c", 0.25, 0.25, 0.0834], ["P", "8e", 0.1333, 0.6357, 0.7855], ["O", "4d", 0.25, 0.75, 0.2119], ["O", "8e", 0.0932, 0.1925, 0.6903], ["O", "8e", 0.1095, 0.5338, 0.6809], ["O", "8e", 0.1518, 0.1525, 0.995], ["O", "8e", 0.2345, 0.6016, 0.9167]], "relaxed_in": "r²SCAN+U (U = 1.7 eV on Mn)", "starting_structure": "a calculated one from the Open Quantum Materials Database"}, "values": {"mean_charges_e": {"Mn": 2.02, "P": 3.9, "O": -1.52}, "charges_of_unlike_sites_e": {"O1": -1.59, "O2": -1.61, "O3": -1.47, "O4": -1.47, "O5": -1.53}, "mean_basin_volumes_Å3": {"Mn": 7.7, "P": 2.8, "O": 16.1}}, "ground_state": {"method": "r²SCAN+U", "program": "our DFT code", "energy_above_hull_meV_per_atom": 0, "magnetic_order": "antiferromagnetic"}, "notes_on_the_results": {"notes": ["The basins leave out 3% of the cell, where the density is under 0.001 electrons per bohr³."]}, "run_times": {"this_property": ["Our DFT code, r²SCAN+U single point with Bader charges (52 atoms, 60 k-points, spin-polarised): 1.8 min on 16 vCPUs (AMD EPYC)."]}}